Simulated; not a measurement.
{"material": "amorphous SiO₂/largely crystalline HfO₂ with an oxide layer of 50% Ga and 50% In", "family": "dipole layers between amorphous silica and largely crystalline hafnia", "design": {"dopant": "Ga", "codopant": "In", "share": 50}, "added_cations_1e14_per_cm2": {"Ga": 3.63, "In": 3.63}, "method": "Learned potentials made this structure. NEP89 quenched the two films, and PET-MAD relaxed them, and then, with every mass set to 25 u, melted the middle of the stack at 5000 K, held it at 3200 K for 4.5 ps, cooled it to 1400 K in 9 ps and then to 100 K, and relaxed it. r²SCAN at 500 eV (PAW, Γ point, dipole correction) then relaxed it for up to 12 steps, towards 0.12 eV/Å. Atoms tagged 0 stayed where the potentials put them, and those tagged 2 moved as one body. The undoped stacks' and crystalline oxides' values were calculated beforehand in the DFT code, with the same PAW files. A threshold shift is the vacuum step of a blank, which is the same stack with a layer of HfO₂, less this stack's.", "check_against_measurements": "This method missed its check: for six elements, differences between mean shifts were 0.32 V off, where 0.25 was allowed and predicting no change gives 0.44. That supports a large change's direction, and not its size. The other quantities are unchecked. No measured shift was compared for Ga. No measured shift was compared for In.", "limits": "There is no silicon channel, gate metal or fixed charge, and the layer was put at the interface by hand. The potentials have no explicit long-range electrostatics. PET-MAD's energies favour large dipoles more than r²SCAN's do, so it probably exaggerates differences between layers. The slab's free faces can set its gap. The melt's height is fixed by an assumed volume for each oxide, which the added thickness mostly repeats.", "note": "This is one small glass. Its step scatters from glass to glass by 0.6 to 1.2 V, depending on the layer, so only the mean of many is a prediction. A state's shares are as the DFT code divides it among the atoms, and another division would give other shares.", "zero_of_the_shifts": "The blank only adds HfO₂ to HfO₂, which should shift nothing, yet its vacuum step lies 0.26 ± 0.05 V from that of the stack with no layer, for an unknown cause. So the zero of these shifts is unsure by about that much, and those from the blank were mostly more negative than the measured ones. This layer's mean shift is negative from the blank and positive from the stack with no layer, so the calculation doesn't show which way it moves a threshold.", "threshold_shift_of_all_cells_V": {"mean": -0.091, "standard_error": 0.069, "cells": 128, "mean_from_the_stack_with_no_layer": 0.173}, "r2SCAN": {"vacuum_step_hafnia_less_silica_eV": 0.281, "slab_gap_eV": 3.1, "highest_filled_state_shares": {"O": 0.95, "Si": 0.0, "Hf": 0.04, "Ga": 0.01, "In": 0.0}, "lowest_empty_state_shares": {"O": 0.54, "Si": 0.07, "Hf": 0.01, "Ga": 0.04, "In": 0.34}, "threshold_shift_V": -0.735, "largest_force_left_eV_per_angstrom": 0.094, "dopants": {"Ga": {"effective_coordination_number": 3.86, "oxygen_bond_angstrom": 1.844, "share_of_its_oxygens_on_Si": 0.38, "share_of_its_oxygens_on_Hf": 0.46}, "In": {"effective_coordination_number": 4.67, "oxygen_bond_angstrom": 2.109, "share_of_its_oxygens_on_Si": 0.44, "share_of_its_oxygens_on_Hf": 0.56}}, "Si_O_Si_bridges": 39, "oxygens_on_one_Si": 17, "O_O_bonds": 0}, "structure_from_the_learned_potentials": {"cell_angstrom": [10.5, 10.5, 29.0], "elements": "O O Si Si Si O O O Si O O Si O O Si O Si O Si Si O O O O O Si O Si O O O O Si O Si Si O O Si O O O O Si O O O O O O Si O O Si O O O O O O Si O Si O Si Si O O O Si Si O O O O O O O Hf O O Hf O Hf O Hf Hf O Hf O Hf Hf O O Hf O O O Hf O O O O O O Hf O O Hf O O Hf O O Hf O Hf O Hf O Hf Hf Hf O Hf O Hf O O O Hf O O O O O O O O O Hf O O Hf O Ga O O In O O In O O O Ga Ga In O In Ga O O O", "tags": "11100011100110011011101000011110000000100010011110101111001111101011100022111121112122111221121122212221122111211111211112212211121212112211111211111111111111111111", "positions_angstrom": [[2.38, 10.175, 10.228], [0.02, 2.106, 16.188], [0.599, 6.727, 11.007], [5.177, 0.056, 6.889], [10.236, 8.836, 7.275], [8.065, 0.122, 8.588], [9.227, 6.735, 13.664], [9.072, 10.078, 11.138], [9.045, 2.597, 13.57], [1.141, 4.42, 7.669], [4.697, 5.555, 5.708], [3.628, 2.864, 11.509], [6.863, 2.18, 9.358], [2.021, 5.082, 5.304], [1.091, 3.98, 6.102], [1.609, 7.938, 11.296], [2.764, 9.047, 11.322], [6.965, 6.523, 6.852], [9.6, 10.41, 9.715], [4.742, 4.761, 9.47], [1.084, 6.182, 9.538], [5.476, 10.496, 8.452], [7.878, 6.91, 9.144], [4.266, 1.364, 6.49], [8.49, 2.088, 6.859], [3.159, 6.142, 5.834], [2.283, 10.496, 5.518], [6.564, 0.618, 9.474], [0.685, 5.658, 12.204], [2.496, 2.298, 10.462], [5.111, 6.127, 10.196], [9.384, 10.019, 6.479], [2.674, 8.983, 6.032], [4.204, 9.258, 6.61], [2.622, 1.268, 6.502], [8.585, 3.684, 6.516], [8.774, 4.814, 7.696], [2.877, 6.382, 7.422], [1.827, 1.062, 9.642], [6.706, 0.15, 6.283], [2.934, 7.616, 5.15], [1.292, 8.655, 6.864], [3.153, 4.07, 12.463], [8.154, 0.487, 7.01], [1.854, 2.555, 5.924], [9.551, 7.202, 10.964], [3.17, 4.61, 9.271], [8.067, 1.987, 12.345], [4.96, 3.544, 10.608], [9.471, 7.399, 7.082], [10.235, 5.497, 13.553], [7.084, 4.106, 5.925], [6.844, 7.572, 11.441], [0.672, 1.324, 14.96], [6.44, 0.063, 10.945], [4.254, 8.455, 10.963], [10.009, 3.853, 5.669], [5.543, 4.683, 8.072], [0.359, 10.232, 15.175], [7.814, 5.122, 11.084], [8.044, 6.667, 10.734], [4.704, 6.644, 12.789], [0.383, 9.366, 16.525], [2.164, 1.002, 8.062], [5.241, 7.239, 11.355], [2.068, 5.464, 8.485], [0.166, 1.135, 9.705], [4.232, 1.652, 12.35], [2.798, 9.657, 12.788], [8.352, 6.4, 7.714], [6.032, 5.204, 6.598], [10.206, 9.215, 8.856], [9.441, 3.267, 22.205], [1.935, 10.127, 21.586], [7.216, 8.682, 16.61], [3.91, 3.063, 16.918], [0.146, 8.426, 19.631], [0.695, 5.307, 14.83], [3.378, 8.528, 22.035], [2.271, 10.375, 18.555], [7.593, 4.684, 20.064], [8.452, 9.127, 18.107], [10.02, 8.611, 23.85], [5.976, 3.683, 20.873], [1.966, 1.532, 23.511], [3.147, 1.491, 21.848], [8.611, 2.355, 16.851], [5.094, 5.67, 20.926], [6.509, 5.312, 16.283], [4.195, 3.309, 22.001], [8.753, 1.348, 22.0], [0.677, 10.364, 19.875], [8.403, 5.249, 16.62], [6.877, 4.683, 22.746], [6.006, 10.303, 20.903], [2.576, 5.101, 20.013], [9.832, 6.961, 21.964], [7.279, 7.674, 23.776], [6.003, 6.547, 22.824], [2.92, 8.208, 20.029], [9.946, 10.102, 21.71], [1.571, 3.483, 21.712], [2.047, 8.579, 23.665], [6.92, 1.903, 21.179], [6.7, 3.288, 16.828], [0.692, 6.854, 23.425], [1.789, 6.743, 21.726], [10.006, 1.543, 20.244], [6.21, 6.967, 19.656], [7.992, 7.124, 18.68], [1.958, 4.958, 23.734], [3.498, 1.599, 18.459], [6.372, 6.854, 14.986], [8.187, 2.407, 14.892], [3.726, 0.474, 13.9], [4.592, 0.915, 20.0], [8.786, 5.171, 21.966], [5.29, 8.499, 18.861], [0.664, 3.246, 19.767], [5.305, 4.353, 14.735], [1.334, 6.797, 19.648], [3.09, 5.104, 22.026], [0.578, 3.316, 23.406], [5.504, 5.751, 17.974], [8.448, 8.47, 22.371], [9.962, 1.35, 23.693], [3.47, 8.836, 18.11], [10.286, 5.125, 20.283], [4.415, 0.094, 17.331], [7.446, 10.264, 22.369], [3.611, 4.674, 18.3], [9.982, 5.141, 23.746], [2.086, 1.678, 20.119], [5.463, 8.319, 21.588], [7.489, 6.899, 21.359], [2.863, 6.661, 17.928], [4.008, 6.694, 23.086], [4.374, 10.452, 22.273], [7.81, 0.6, 17.334], [7.606, 9.514, 19.882], [9.045, 5.354, 18.522], [4.724, 3.377, 19.332], [0.352, 6.07, 17.981], [0.754, 10.2, 23.299], [10.292, 10.187, 17.839], [5.271, 2.806, 15.76], [4.595, 9.291, 14.835], [5.388, 1.287, 14.841], [8.217, 8.023, 14.812], [3.385, 6.349, 15.01], [7.51, 9.774, 13.904], [6.159, 10.314, 16.062], [9.522, 3.37, 18.395], [1.835, 8.616, 16.629], [9.364, 4.133, 13.261], [7.711, 0.016, 12.292], [3.903, 5.086, 13.733], [7.16, 3.277, 11.016], [10.422, 1.731, 13.562], [1.482, 6.533, 16.202], [4.741, 7.55, 14.497], [9.76, 8.195, 16.388], [2.005, 3.315, 18.292], [2.282, 1.431, 14.792]]}, "structure_after_r2SCAN": {"cell_angstrom": [10.5, 10.5, 29.0], "elements": "O O Si Si Si O O O Si O O Si O O Si O Si O Si Si O O O O O Si O Si O O O O Si O Si Si O O Si O O O O Si O O O O O O Si O O Si O O O O O O Si O Si O Si Si O O O Si Si O O O O O O O Hf O O Hf O Hf O Hf Hf O Hf O Hf Hf O O Hf O O O Hf O O O O O O Hf O O Hf O O Hf O O Hf O Hf O Hf O Hf Hf Hf O Hf O Hf O O O Hf O O O O O O O O O Hf O O Hf O Ga O O In O O In O O O Ga Ga In O In Ga O O O", "tags": "11100011100110011011101000011110000000100010011110101111001111101011100022111121112122111221121122212221122111211111211112212211121212112211111211111111111111111111", "positions_angstrom": [[2.383, 10.206, 10.236], [0.209, 2.184, 16.021], [0.622, 6.755, 10.969], [5.177, 0.056, 6.889], [10.236, 8.836, 7.275], [8.065, 0.122, 8.588], [9.402, 6.777, 13.599], [9.116, 10.068, 11.135], [9.19, 2.609, 13.477], [1.141, 4.42, 7.669], [4.697, 5.555, 5.708], [3.664, 2.857, 11.484], [6.856, 2.185, 9.337], [2.021, 5.082, 5.304], [1.091, 3.98, 6.102], [1.624, 7.97, 11.262], [2.789, 9.068, 11.311], [6.965, 6.523, 6.852], [9.62, 10.419, 9.712], [4.744, 4.783, 9.466], [1.083, 6.232, 9.484], [5.476, 10.496, 8.452], [7.885, 6.916, 9.136], [4.266, 1.364, 6.49], [8.49, 2.088, 6.859], [3.159, 6.142, 5.834], [2.283, 10.496, 5.518], [6.57, 0.621, 9.474], [0.758, 5.637, 12.106], [2.507, 2.331, 10.437], [5.126, 6.168, 10.133], [9.384, 10.019, 6.479], [2.674, 8.983, 6.032], [4.204, 9.258, 6.61], [2.622, 1.268, 6.502], [8.585, 3.684, 6.516], [8.774, 4.814, 7.696], [2.877, 6.382, 7.422], [1.831, 1.085, 9.645], [6.706, 0.15, 6.283], [2.934, 7.616, 5.15], [1.292, 8.655, 6.864], [3.224, 4.037, 12.475], [8.154, 0.487, 7.01], [1.854, 2.555, 5.924], [9.571, 7.208, 10.932], [3.17, 4.63, 9.279], [8.19, 2.017, 12.256], [4.979, 3.572, 10.588], [9.471, 7.399, 7.082], [10.37, 5.508, 13.503], [7.084, 4.106, 5.925], [6.863, 7.608, 11.402], [0.845, 1.382, 14.803], [6.495, 0.076, 10.95], [4.267, 8.478, 10.898], [10.009, 3.853, 5.669], [5.543, 4.683, 8.072], [0.539, 10.295, 15.032], [7.803, 5.142, 11.08], [8.059, 6.681, 10.729], [4.74, 6.655, 12.716], [0.592, 9.444, 16.395], [2.164, 1.002, 8.062], [5.263, 7.272, 11.299], [2.068, 5.464, 8.485], [0.171, 1.153, 9.677], [4.315, 1.606, 12.225], [2.868, 9.647, 12.785], [8.352, 6.4, 7.714], [6.032, 5.204, 6.598], [10.206, 9.215, 8.856], [9.676, 3.318, 22.063], [2.171, 10.179, 21.444], [7.404, 8.68, 16.534], [4.164, 3.138, 16.77], [0.371, 8.487, 19.468], [0.893, 5.333, 14.727], [3.613, 8.579, 21.893], [2.516, 10.435, 18.429], [7.818, 4.728, 19.914], [8.681, 9.159, 18.007], [10.255, 8.662, 23.708], [6.209, 3.727, 20.74], [2.201, 1.584, 23.369], [3.382, 1.542, 21.706], [8.824, 2.345, 16.75], [5.326, 5.723, 20.789], [6.702, 5.343, 16.147], [4.43, 3.361, 21.859], [8.988, 1.4, 21.858], [0.918, 10.426, 19.743], [8.585, 5.389, 16.475], [7.112, 4.735, 22.604], [6.237, 10.372, 20.779], [2.799, 5.15, 19.861], [10.067, 7.012, 21.822], [7.514, 7.725, 23.634], [6.238, 6.599, 22.683], [3.145, 8.269, 19.895], [10.182, 10.154, 21.568], [1.806, 3.534, 21.57], [2.282, 8.63, 23.523], [7.146, 1.946, 21.026], [6.947, 3.322, 16.677], [0.928, 6.905, 23.283], [2.025, 6.794, 21.584], [10.243, 1.604, 20.104], [6.432, 7.031, 19.538], [8.229, 7.178, 18.585], [2.194, 5.01, 23.592], [3.744, 1.665, 18.323], [6.54, 6.868, 14.839], [8.351, 2.311, 14.789], [3.879, 0.47, 13.832], [4.816, 0.977, 19.871], [9.021, 5.222, 21.824], [5.512, 8.563, 18.732], [0.904, 3.309, 19.622], [5.532, 4.35, 14.552], [1.551, 6.854, 19.522], [3.325, 5.155, 21.884], [0.813, 3.367, 23.264], [5.726, 5.806, 17.833], [8.684, 8.522, 22.229], [10.197, 1.402, 23.551], [3.694, 8.894, 17.98], [10.506, 5.181, 20.139], [4.638, 0.168, 17.171], [7.681, 10.315, 22.227], [3.832, 4.735, 18.158], [10.218, 5.193, 23.604], [2.315, 1.747, 19.975], [5.698, 8.37, 21.446], [7.72, 6.95, 21.222], [3.068, 6.738, 17.803], [4.243, 6.746, 22.944], [4.609, 10.503, 22.131], [8.009, 0.604, 17.219], [7.842, 9.569, 19.763], [9.25, 5.396, 18.384], [4.943, 3.443, 19.196], [0.56, 6.116, 17.854], [0.989, 10.252, 23.157], [10.514, 10.275, 17.703], [5.511, 2.82, 15.612], [4.761, 9.285, 14.74], [5.573, 1.303, 14.677], [8.388, 8.024, 14.777], [3.565, 6.319, 14.988], [7.646, 9.796, 13.888], [6.379, 10.329, 15.916], [9.742, 3.423, 18.237], [2.042, 8.695, 16.489], [9.454, 4.168, 13.242], [7.788, 0.071, 12.29], [4.041, 5.068, 13.695], [7.164, 3.285, 11.002], [10.591, 1.782, 13.4], [1.647, 6.598, 16.1], [4.885, 7.54, 14.433], [9.98, 8.261, 16.275], [2.234, 3.368, 18.137], [2.456, 1.5, 14.651]]}, "run_times": ["melt and quench of 2 cells with the learned potential PET-MAD, 64 runs (164 atoms): 2,065 to 4,685 s each on 4 vCPUs (AMD EPYC, Intel Xeon).", "r²SCAN relaxation, 128 runs (164 atoms): 97 to 764 s each on 16 vCPUs (AMD EPYC, Intel Xeon).", "HSE06 single point, 4 runs (164 atoms): 404 to 773 s each on 16 vCPUs (AMD EPYC, Intel Xeon)."]}